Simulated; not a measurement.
{"formula": "Na2Cu2B12O21", "space_group": "C2/c", "property": "relaxed structure and formation energy", "method": {"name": "r²SCAN+U (U = 3 eV on Cu)", "program": "dft", "known_error": "On oxides, oxysalts and halides of mono- and divalent Cu in our tests, each left out of the fit of its elements' energies, it missed measured formation enthalpies by 0.02 eV per atom on average. Its competing phases and elements may have used any of our builds. Put on one zero, their energies agreed within 0.13 meV per atom in nine of ten, but about one magnetic run in fifty ended in another state."}, "notes": ["A learned potential took the relaxation's first steps, and DFT finished it. No distortion of lower symmetry was looked for, except any that an order of spins or orbitals brings, so the crystal may be unstable against one.", "The hull is built from a list of measured and predicted phases of these elements, in the same method. Most of those were relaxed by a learned potential and then loosely by DFT, which in a few left the potential's cell as it was.", "The energies of the metals with a U, and of O₂, F₂ and Cl₂, each have a shift that is fitted to measured formation enthalpies.", "A label such as B1 counts that element's sites, in the structure's order.", "The formation energy is relative to bcc Na, Cu's fitted energy, α-rhombohedral B and O₂'s fitted energy.", "Our list of phases has no other structure of this formula, so none was compared.", "In our tests on ten oxides and oxychlorides of divalent Cu, the gap in r²SCAN with a U missed measured ones by 0.4 eV on average, and was from 1.0 too narrow to 0.4 too wide.", "r²SCAN+U can choose the wrong magnetic order, or give one to a crystal that really has none."], "caution": "Some of these results are doubtful; see the notes after them.", "values": {"formation_energy_eV_per_atom": -2.47, "energy_above_hull_meV_per_atom": 3, "band_gap_eV": 2.79, "gap_is_direct": false, "least_direct_gap_eV": 2.8, "density_g_per_cm3": 2.74, "volume_Å3_per_atom": 10.47, "magnetic_order": "antiferromagnetic", "kind_of_order_is_decided_in_this_method": true, "net_moment_μB_per_formula_unit": 0.0, "dimensions_of_bonding": 3, "is_polar": false, "nearest_neighbours_Å": {"B–O": 1.35, "Cu–O": 1.95, "Na–O": 2.33}, "neighbours": {"Na": "7 O at 2.33 to 2.84 Å", "Cu": "6 O (4 at 1.95 to 2.00 and 2 at 2.56 to 2.65 Å)", "B1 and B4": "4 O at 1.41 to 1.59 Å", "B2, B3, B5 and B6": "3 O at 1.35 to 1.39 Å", "O1 and O10": "2 B at 1.35 to 1.43 Å (112 to 124° apart)", "O2 and O6": "2 B at 1.37 to 1.45 Å (118 to 120° apart), 1 Na at 2.43 to 2.55 Å and 1 Cu at 2.56 to 2.65 Å", "O3": "1 B at 1.36 Å, 2 Cu at 1.95 and 1.96 Å and 1 Na at 2.68 Å", "O4 and O7": "2 B (1 at 1.38 and 1 at 1.54 to 1.59 Å) (116 to 120° apart) and 1 Cu at 1.96 to 2.00 Å", "O5 and O9": "2 B at 1.35 to 1.48 Å (120 to 122° apart) and 1 Na at 2.33 to 2.39 Å", "O8 and O11": "2 B at 1.36 to 1.39 Å (119 to 132° apart) and 1 Na at 2.78 to 2.84 Å"}, "shortest_distances_of_other_pairs_Å": {"Na–B": 2.86, "Cu–B": 2.93, "Cu–Cu": 3.03, "Na–Cu": 3.65}, "lowest_mixture_of_other_formulas": [{"formula": "Na2B8O13", "space_group": "P2_1/c", "share_of_atoms": 0.622, "formation_energy_eV_per_atom": -2.65, "structure_is_from": "the Materials Project"}, {"formula": "CuB2O4", "space_group": "I-42d", "share_of_atoms": 0.378, "formation_energy_eV_per_atom": -2.182, "structure_is_from": "the Materials Project"}], "energy_above_that_mixture_meV_per_atom": 3}, "structure": {"cell": {"a": 23.452, "b": 4.672, "c": 17.292, "beta": 125.09}, "sites": [["Na", "8f", 0.1361, 0.0878, 0.4902], ["Cu", "8f", 0.0482, 0.0097, 0.1069], ["B", "8f", 0.0151, 0.4115, 0.8275], ["B", "8f", 0.0572, 0.4463, 0.9915], ["B", "8f", 0.087, 0.1171, 0.7973], ["B", "8f", 0.1615, 0.4311, 0.1535], ["B", "8f", 0.165, 0.2399, 0.2933], ["B", "8f", 0.2472, 0.4095, 0.8162], ["O", "4e", 0, 0.4206, 0.25], ["O", "8f", 0.0303, 0.4174, 0.4068], ["O", "8f", 0.0372, 0.1774, 0.9957], ["O", "8f", 0.0489, 0.2072, 0.7046], ["O", "8f", 0.0741, 0.2148, 0.8594], ["O", "8f", 0.1066, 0.4108, 0.5721], ["O", "8f", 0.1317, 0.2478, 0.1969], ["O", "8f", 0.1425, 0.0683, 0.3345], ["O", "8f", 0.1929, 0.2339, 0.1216], ["O", "8f", 0.21, 0.3657, 0.7219], ["O", "8f", 0.222, 0.4068, 0.3535]], "relaxed_in": "r²SCAN+U (U = 3 eV on Cu)", "before_relaxation": {"source": "a calculated one from the Materials Project", "space_group": "C2/c", "cell": {"a": 23.675, "b": 4.714, "c": 17.416, "beta": 125.04}, "sites": [["Na", "8f", 0.1395, 0.0883, 0.4899], ["Cu", "8f", 0.048, 0.0093, 0.1065], ["B", "8f", 0.0157, 0.4133, 0.8277], ["B", "8f", 0.0575, 0.4492, 0.9915], ["B", "8f", 0.087, 0.1198, 0.7967], ["B", "8f", 0.1618, 0.4323, 0.1534], ["B", "8f", 0.1647, 0.2402, 0.2928], ["B", "8f", 0.2466, 0.4075, 0.8158], ["O", "4e", 0, 0.4194, 0.25], ["O", "8f", 0.0312, 0.4165, 0.4069], ["O", "8f", 0.0367, 0.1825, 0.9957], ["O", "8f", 0.0483, 0.2088, 0.7042], ["O", "8f", 0.0748, 0.218, 0.8593], ["O", "8f", 0.1076, 0.4109, 0.5717], ["O", "8f", 0.1318, 0.2497, 0.1966], ["O", "8f", 0.1423, 0.0664, 0.3335], ["O", "8f", 0.194, 0.2361, 0.1223], ["O", "8f", 0.2097, 0.3644, 0.7218], ["O", "8f", 0.2214, 0.4077, 0.3532]]}}, "notes_on_the_results": {"notes": ["Through its 7 O, Na shares edges with 2 Cu and 3 B, and corners with 7 B. Through its 6 O, Cu shares edges with 2 Na and 1 Cu, and corners with 10 B. Through its 3 to 4 O, each B shares an edge with 0 to 1 Na, and corners with 0 to 2 Na, 0 to 4 Cu and 2 to 4 B (B–O–B 112 to 132°).", "The relaxed crystal is itself among the listed phases, one from the Materials Project, and the Materials Project or the COD lists a sample in its space group.", "Occupations of the d shells' natural orbitals, out of 1 for each spin, with U = 3 eV on Cu: Cu, majority 1.00 × 3, 0.99 × 2 and minority 1.00 × 3, 0.99, 0.30.", "The electrons with a U may settle in several states, and this is the lowest that a search found in this cell.", "The band gap is indirect, from the zone-boundary point k = (0.5, 0.5, 0) to Γ. The least direct gap lies at a point near k = (0.11, 0.41, 0). Here k is in the reciprocal axes of the conventional cell."]}, "run_times": {"relaxation_and_ground_state": ["The learned potential PET-MAD, first guess at the structure, which DFT may not use (74 atoms): 29 s on 4 vCPUs (AMD EPYC).", "r²SCAN+U single point, 21 runs: from 7 s (74 atoms, 12 k-points, light settings) to 1.7 min (74 atoms, 54 k-points, spin-polarised) on 16 vCPUs (AMD EPYC), summing to 12 min.", "r²SCAN+U search for the lowest filling of the orbitals, 2 runs (74 atoms, 5 k-points, spin-polarised, light settings): 38 s to 7.2 min each on 16 vCPUs.", "r²SCAN+U relaxation, 2 runs (74 atoms, 12 k-points, spin-polarised): 58 s (7 steps) and 59 s (8 steps) on 16 vCPUs (AMD EPYC).", "r²SCAN+U single point with band energies, 2 runs (74 atoms, 54 k-points, spin-polarised): 2.1 min (bands at 22 k-points) and 3.5 min (bands at 60 k-points) on 16 vCPUs (AMD EPYC).", "Together these used 7.3 vCPU-hours."]}}